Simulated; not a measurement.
{"film": "amorphous In–Zn oxide (In:Zn = 1:1)", "defect": "two H in an oxygen vacancy", "method": "Plane-wave PAW DFT in VASP 6.6.1, with the potentials In_d, Ga_d_GW, Zn, O and H, at 450 eV, in a periodic amorphous cell of about 72 metal atoms, made self-consistent at the one k-point (¼, ¼, ¼). Each run begins with a rough one in PBEsol, which in a charged cell gives a BRMIX warning, as it starts from neutral atoms. Every run is a single point at a structure that r²SCAN relaxed in our DFT code, in a cell that a learned potential had quenched. A defect's structure is a minimum from a search about one site. It needn't be the lowest there, nor its charge the stable one. The cell has one defect for about 100 O, and a uniform background cancels any charge. Its O are matched to the perfect film's by the least movement, which also names any vacant site, and a distance from the defect is from the nearest of that site and its H. r²SCAN and LAK are meta-GGAs, and HSE06 is a screened hybrid. A quadrupole coupling, as NMR sees it, is C_Q = eQV_zz/h, where V_zz is the largest principal value in size of the electric field gradient at the nucleus, with the atoms at rest and no spin. η is that tensor's asymmetry, from 0 to 1, and near 1 the sign of C_Q means little. Q is 2.85783 for ²H, −25.58 for ¹⁷O, 772 for ¹¹⁵In, 107 for ⁷¹Ga and 122 for ⁶⁷Zn, in mb (Pyykkö, Mol. Phys. 116, 1328, 2018), the last good to 8%. The cores are frozen, so their polarisation is left out. The atoms described are any H, any hydroxyl's O, the nearest metal to any H on metal and, where electrons are trapped, the nearby metal or pair of metals whose spheres gain most s electrons in r²SCAN. Beside an H, those must also match the metals that hold the electrons in our DFT code. If that leaves no O or no metal, the most changed one is added, which is that within 4 Å whose 1s level the defect moves most, up or down. In, Ga and Zn count as bonded to O within 2.65, 2.35 and 2.5 Å, and to H within 2.45, 2.2 and 2.25, and H to O within 1.3.", "film's_making": "The film is modelled by 7 cubic, periodic and stoichiometric cells of 162 atoms, with no surface and no hydrogen of their own. A learned potential cooled each from a melt, at 10 K/ps from 1,900 to 700 K, at no pressure. 5 more of this film's cells were dropped for beginning to crystallise. r²SCAN relaxed the cells to zero pressure, though a cube keeps a shear stress of about 1 GPa, and aged them: it put a vacancy (neutral, and +2) or a proton at each O, or a hydride beside each metal atom, relaxed, undid that and relaxed again, and kept any form that was over 0.04 eV lower with no O–O or metal–metal bond. A wider search can still find lower ones. A sputtered or ALD film isn't made so, and its structure may differ.", "known_errors": "Against PySCF's r²SCAN with all electrons in 11 small molecules, the gradients at In, Ga and Zn were on average 10 to 12% too small with the usual potentials, and 2 to 4% with semicore ones, which free the next s and p shells. With either they were about 4% too small at O, and 3% too large at H. In four cells of amorphous InGaZnO₄, semicore potentials raised In's by 10%, Ga's by 9% and Zn's by 4%. No value here is corrected for that. In five defects' cells with the usual potentials, a cutoff of 600 eV or four k-points moved an element's in r²SCAN by under 1% on average. No larger cell was tried, and no second code has repeated a film.", "lab_check": "Against seven measured couplings of Zn, Ga and O in crystalline oxides and hydroxides, r²SCAN's median miss was 20%, which misses our bar of 15%, LAK's 20% and HSE06's 18%. r²SCAN's were 20 to 26% too small at three Ga, 43% at the one Zn, and up to 17% too large at three O. With semicore potentials, which we tried afterwards, its median miss was 18%. We found none at In or H, or in a film.", "series": "Quadrupole couplings: pairs of H in oxygen vacancies in amorphous In–Zn oxide (In:Zn = 1:1)", "cell": {"name": "cell 3, site 139", "atoms_with_no_defect": "In36 Zn36 O90", "side_Å": 12.68, "film's_density_g/cm³": 6.32}, "charge": "0", "hydrogen_is": "two H on metals", "metals_about_the_vacant_site_in_the_perfect_film": "In3Zn", "atoms_within_4_Å_of_the_defect_or_described_below,_by_their_numbers_in_this_cell,_xyz_in_Å": "the vacant site: 0.46 0.44 -0.10; H 161: 0.00 0.00 0.00; H 162: 0.28 2.17 -0.11; Zn 37: -1.11 1.26 0.54; In 7: 0.46 -1.70 -0.60; In 0: 1.45 3.77 -0.16; In 35: 0.23 1.43 -1.99; O 136: -1.84 1.92 -1.33; O 150: 2.30 1.73 -1.47; O 129: -0.50 4.54 0.25; O 145: 2.35 2.50 1.32; O 134: -0.84 2.15 2.24; O 111: 0.50 -0.62 -2.49; O 88: 0.51 3.62 -2.30; O 97: 0.62 -2.09 1.49; O 95: -2.32 -0.07 1.35; In 2: 3.20 0.48 -0.13; Zn 45: -0.92 -1.15 2.35; In 31: -1.44 4.03 -1.55; Zn 39: 1.01 2.31 2.74; O 73: -1.71 -2.20 -1.03; O 78: 2.68 -1.55 -0.46; Zn 61: -3.02 -1.10 -0.11; Zn 71: -1.26 -1.58 -2.83; Zn 44: -2.04 3.67 2.06; O 109: 3.56 -0.01 1.86; O 86: 0.90 -3.44 -1.67", "nuclei": [{"nucleus": "²H of atom 161", "is": "an H on metal", "neighbours_(and_how_many_O_each_metal_has)": "Zn at 1.77 Å (3 O), In at 1.86 Å (5 O); nearest O at 2.61 and 2.64 Å; H at 2.19 Å", "C_Q_MHz": {"r²SCAN": 0.063, "LAK": 0.065, "HSE06": 0.065}, "η": {"r²SCAN": 0.13, "LAK": 0.13, "HSE06": 0.12}}, {"nucleus": "²H of atom 162", "is": "an H on metal", "neighbours_(and_how_many_O_each_metal_has)": "Zn at 1.79 Å (3 O), In at 1.98 Å (5 O), In at 2.02 Å (5 O); nearest O at 2.46 and 2.47 Å; H at 2.19 Å", "C_Q_MHz": {"r²SCAN": 0.038, "LAK": 0.04, "HSE06": 0.041}, "η": {"r²SCAN": 0.96, "LAK": 0.98, "HSE06": 0.93}}, {"nucleus": "¹⁷O of atom 145", "is": "the most changed O within 4 Å", "neighbours_(and_how_many_O_each_metal_has)": "Zn at 1.97 Å (4 O), In at 2.10 Å (5 O), In at 2.14 Å (5 O), In at 2.62 Å (5 O)", "from_the_defect_Å": 2.54, "in_the_perfect_film": "Zn at 1.98 Å (4 O), In at 2.13 Å (5 O), In at 2.14 Å (5 O), In at 2.33 Å (5 O)", "moved_from_there_Å": 0.06, "in_the_perfect_film_in_r²SCAN": {"C_Q_MHz": 3.1, "η": 0.62}, "C_Q_MHz": {"r²SCAN": 3.84, "LAK": 3.56, "HSE06": 4.06}, "η": {"r²SCAN": 0.77, "LAK": 0.75, "HSE06": 0.81}}, {"nucleus": "⁶⁷Zn of atom 37", "is": "the nearest metal to an H on metal", "neighbours": "O at 1.94, 1.97 and 2.11 Å; H at 1.77 and 1.79 Å; nearest metal In at 2.87 Å", "from_the_defect_Å": 1.77, "in_the_perfect_film": "O at 1.93, 1.96, 1.97 and 2.07 Å; nearest metal Zn at 2.82 Å", "moved_from_there_Å": 0.06, "in_the_perfect_film_in_r²SCAN": {"C_Q_MHz": 15.4, "η": 0.86}, "C_Q_MHz": {"r²SCAN": 23.5, "LAK": 24.0, "HSE06": 24.4}, "η": {"r²SCAN": 0.25, "LAK": 0.26, "HSE06": 0.25}}], "other_atoms_within_4_Å": {"columns": "the atom (and its neighbours), its distance from the defect in Å, C_Q in MHz in the perfect film in r²SCAN, the same here in r²SCAN, LAK and HSE06, and η here in r²SCAN", "rows": ["In 7 (5 O and 1 H, was 6 O) 1.86 -121 210 211 220 0.85", "In 0 (5 O and 1 H, was 5 O) 1.98 184 237 234 248 0.15", "In 35 (5 O and 1 H, was 6 O) 2.02 155 -140 -139 -148 0.37", "O 136 (In3Zn) 2.46 1.24 1.36 1.27 1.52 0.67", "O 150 (In4) 2.47 1.77 4.26 3.96 4.43 0.47", "O 129 (In2Zn) 2.53 -3.65 3.28 3.08 3.54 0.91", "O 134 (Zn4) 2.60 2.59 2.16 2.02 2.22 0.51", "O 111 (In3Zn) 2.61 -3.02 2.65 2.50 2.82 0.59", "O 88 (In4) 2.64 -1.95 -1.40 1.31 -1.53 0.96", "O 97 (In2Zn2) 2.64 1.70 1.99 1.99 2.01 0.31", "O 95 (InZn3) 2.68 -1.49 -1.52 -1.45 -1.67 0.71", "In 2 (5 O) 2.74 -285 -310 -308 -330 0.40", "Zn 45 (4 O) 2.77 -17.1 -18.1 -18.2 -18.8 0.57", "In 31 (5 O) 2.91 286 208 207 220 0.14", "Zn 39 (4 O) 2.95 11.1 10.6 10.9 11.0 0.46", "O 73 (In2Zn2) 2.97 -1.75 -1.66 -1.53 -1.87 0.62", "O 78 (In3Zn) 3.00 -2.97 -2.78 -2.61 -2.82 0.51", "Zn 61 (4 O) 3.22 29.0 27.2 27.7 27.6 0.32", "Zn 71 (4 O) 3.48 15.9 16.5 16.7 16.9 0.66", "Zn 44 (4 O, was 5 O) 3.52 19.1 19.0 19.5 19.4 0.96", "O 109 (In4) 3.69 5.70 5.96 5.53 6.30 0.57", "O 86 (InZn3) 3.93 2.38 2.61 2.48 2.72 0.91"]}, "run_times": ["r²SCAN ground state, with core levels and field gradients, in VASP, 2 runs (162 to 163 atoms): 647 to 971 s each on 16 vCPUs (AMD EPYC).", "LAK ground state, with core levels and field gradients, in VASP (163 atoms): 481 s on 16 vCPUs (AMD EPYC).", "HSE06 ground state, with core levels and field gradients, in VASP (163 atoms): 3,456 s on 16 vCPUs (AMD EPYC)."]}